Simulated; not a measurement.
{"formula": "CaPt3In2", "space_group": "P6/mmm", "property": "orbital make-up of the electronic states", "method": {"name": "r²SCAN, with Löwdin's projections of the states", "program": "our DFT code", "known_error": "In our tests on 61 crystals, our DFT code and VASP agreed within 0.05 eV on a centre and 1 point on a share nine times in ten, but another choice of orbitals often changes a share by 10 to 60% of itself, and typically moves a centre by 0.1 eV, or by 0.3 for an early metal's d and 0.7 for a metal's p."}, "notes": ["Our DFT code projects the states on free atoms' orbitals, made orthogonal by Löwdin's method, and our own script averages over energy, so counts and shares are approximate.", "A shell's centre is the mean energy of the middle 80% of its filled states, over all its element's atoms, and its marks are the means around their 10% and 90% points. Its count includes its share of the bonds, so a formally empty shell has one too.", "Energies are from the Fermi level, and states are counted down to −12 eV, or −17 for In 5s and In 5p. A shell may have gaps between its marks, so its centre is a mean and needn't be a level. Weight in a distant band can pull a mark far out, and the centre too.", "Densities of states are of both spins, and are converged to about 5%, except beside narrow peaks and in dips. Those at the Fermi level are averaged over about 0.1 eV, so beside a steep edge they take in its tail.", "The rest of the states lies in shells that aren't named, such as most elements' outer s, or in no orbital, as between the atoms. Most metals' empty p shells aren't projected on, so their neighbours' counts and shares take in part of that weight.", "The empty d shell of Ca is projected on for the shares, and not for the counts.", "The d shell of Ca is wide enough to take in part of the neighbours' states, so its weight at the Fermi level can be too high.", "These states are calculated without spin–orbit coupling, which would split In 5p and Pt 5d."], "structure": {"cell": {"a": 5.729, "c": 4.29}, "sites": [["Ca", "1a", 0, 0, 0], ["Pt", "3g", 0.5, 0, 0.5], ["In", "2c", "1/3", "2/3", 0]], "relaxed_in": "r²SCAN", "starting_structure": "a calculated one from the Alexandria database"}, "values": {"filled_shells": {"Pt 5d": {"electrons_per_atom": 9.1, "centre_eV": -3.15, "lower_mark_eV": -5.1, "upper_mark_eV": -1.5}, "In 5s": {"electrons_per_atom": 1.2, "centre_eV": -6.43, "lower_mark_eV": -9.0, "upper_mark_eV": -1.5}, "In 5p": {"electrons_per_atom": 2.4, "centre_eV": -3.65, "lower_mark_eV": -7.1, "upper_mark_eV": -0.5}}, "states_at_the_fermi_level_per_eV_per_atom": 0.29, "mean_states_per_eV_per_atom_in_ranges_from_the_fermi_level": {"−1.5 to 0 eV": 0.46, "−0.3 to 0 eV": 0.39, "0 to 0.3 eV": 0.22, "0 to 1.5 eV": 0.37}, "shares_at_the_fermi_level_percent": {"In 5p": 37, "Pt 5d": 34, "Ca 3d": 8, "In 5s": 6, "the rest": 15}, "states_at_the_fermi_level_per_eV_per_atom_of_its_element": {"Ca 3d": 0.15, "Pt 5d": 0.2, "In 5s": 0.051, "In 5p": 0.32}}, "ground_state": {"method": "r²SCAN", "program": "our DFT code", "energy_above_hull_meV_per_atom": 95, "magnetic_order": "none"}, "notes_on_the_results": {"notes": ["Within 1.5 eV of the Fermi level the density of states, per eV and atom and averaged over about 0.1 eV, is highest (0.61) at the lower end of that range. Within 1.5 eV of the Fermi level it is lowest (0.21) at +0.25 eV."]}, "run_times": {"this_property": ["Our DFT code, r²SCAN single point with density of states, 2 runs (6 atoms, 392 k-points, 2,535-point k-mesh for the density of states): 32 to 35 s each on 4 vCPUs (Intel Xeon).", "Of these, the runs added for the analysis of the shells (methods run: r²SCAN) used 2.1 vCPU-minutes.", "Of these, the runs added for the analysis of the Fermi level (methods run: r²SCAN) used 2.3 vCPU-minutes.", "A calculation may also rest on runs that weren't added for it."]}}